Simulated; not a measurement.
{"formula": "Ga4GeS7", "space_group": "Pc", "property": "relaxed structure and formation energy", "method": {"name": "r²SCAN", "program": "dft", "known_error": "On compounds other than oxides and halides in our tests, it missed measured formation enthalpies by 0.06 eV per atom and volumes by 1.6% on average. Its competing phases and elements may have used any of our builds. Put on one zero, their energies agreed within 0.13 meV per atom in nine of ten, but about one magnetic run in fifty ended in another state."}, "notes": ["A learned potential took the relaxation's first steps, and DFT finished it. No distortion of lower symmetry was looked for, except any that an order of spins or orbitals brings, so the crystal may be unstable against one.", "The hull is built from a list of measured and predicted phases of these elements, in the same method. Most of those were relaxed by a learned potential and then loosely by DFT, which in a few left the potential's cell as it was.", "A label such as Ga1 counts that element's sites, in the structure's order.", "Our list of phases has no other structure of this formula, so none was compared.", "The gap in r²SCAN is typically 20 to 30% too narrow, by our tests."], "structure": {"cell": {"a": 7.221, "b": 6.451, "c": 12.467, "beta": 107.14}, "sites": [["Ga", "2a", 0, 0.0748, 0], ["Ga", "2a", 0.2566, 0.4228, 0.5094], ["Ga", "2a", 0.3794, 0.2497, 0.2459], ["Ga", "2a", 0.5153, 0.0823, 0.0035], ["Ge", "2a", 0.8726, 0.3213, 0.223], ["S", "2a", 0.0976, 0.0572, 0.1937], ["S", "2a", 0.2206, 0.2492, 0.9305], ["S", "2a", 0.3569, 0.4192, 0.6951], ["S", "2a", 0.4866, 0.2566, 0.4415], ["S", "2a", 0.6151, 0.0608, 0.1971], ["S", "2a", 0.7324, 0.2665, 0.95], ["S", "2a", 0.9668, 0.2579, 0.4321]], "relaxed_in": "r²SCAN", "before_relaxation": {"source": "a guess, made by putting other elements into another crystal's structure, and relaxing or resizing it with learned potentials", "space_group": "Pc", "cell": {"a": 7.22, "b": 6.444, "c": 12.473, "beta": 106.73}, "sites": [["Ga", "2a", 0, 0.0744, 0], ["Ga", "2a", 0.2566, 0.4215, 0.5093], ["Ga", "2a", 0.3781, 0.2512, 0.2449], ["Ga", "2a", 0.5155, 0.0832, 0.0026], ["Ge", "2a", 0.8711, 0.3236, 0.2242], ["S", "2a", 0.0953, 0.0601, 0.1939], ["S", "2a", 0.2211, 0.249, 0.93], ["S", "2a", 0.3576, 0.4173, 0.6944], ["S", "2a", 0.4867, 0.2563, 0.4404], ["S", "2a", 0.6155, 0.0622, 0.1965], ["S", "2a", 0.7325, 0.265, 0.9475], ["S", "2a", 0.9658, 0.2589, 0.4331]]}}, "values": {"formation_energy_eV_per_atom": -0.721, "energy_above_hull_meV_per_atom": 7, "cohesive_energy_eV_per_atom": 3.71, "band_gap_eV": 2.71, "gap_is_direct": false, "least_direct_gap_eV": 2.76, "density_g_per_cm3": 3.45, "volume_Å3_per_atom": 23.12, "magnetic_order": "none", "dimensions_of_bonding": 3, "is_polar": true, "nearest_neighbours_Å": {"Ga–S": 2.21, "Ge–S": 2.45}, "neighbours": {"Ga1, Ga2, Ga3 and Ga4": "4 S at 2.21 to 2.34 Å [GaS₄ tetrahedron, angles 104 to 117°]", "Ge": "3 S (1 at 2.45, 1 at 2.46 and 1 at 2.53 Å) [GeS₃ trigonal pyramid]", "S1, S5 and S7": "2 Ga at 2.29 to 2.32 Å and 1 Ge at 2.45 to 2.53 Å", "S2 and S4": "3 Ga at 2.31 to 2.34 Å", "S3 and S6": "2 Ga at 2.21 to 2.22 Å (104 to 105° apart)"}, "shortest_distances_of_other_pairs_Å": {"Ga–Ga": 3.51, "Ga–Ge": 3.52}, "lowest_mixture_of_other_formulas": [{"formula": "Ga2S3", "space_group": "Cc", "share_of_atoms": 0.833, "formation_energy_eV_per_atom": -0.813, "structure_is_from": "the Materials Project"}, {"formula": "GeS2", "space_group": "P2_1/c", "share_of_atoms": 0.125, "formation_energy_eV_per_atom": -0.402, "structure_is_from": "the Materials Project"}, {"formula": "Ge", "share_of_atoms": 0.042}], "energy_above_that_mixture_meV_per_atom": 7}, "notes_on_the_results": {"notes": ["Through their 4 S, Ga1 and Ga3 each share corners with 5 Ga (Ga–S–Ga 102 to 110°) and 2 Ge. Through their 4 S, Ga2 and Ga4 each share corners with 6 Ga (Ga–S–Ga 102 to 110°) and 1 Ge. Through its 3 S, Ge shares corners with 6 Ga.", "The formation energy is relative to α-Ga, diamond Ge and orthorhombic S₈.", "The relaxed crystal is itself among the listed phases, one built by analogy with a form of Ga₄SnS₇.", "No moments survive from a start with parallel spins.", "The band gap is indirect, from a point near k = (0.37, 0, −0.05) to Γ. The least direct gap lies at Γ. Here k is in the reciprocal axes of the conventional cell."]}, "run_times": {"relaxation_and_ground_state": ["The learned potential PET-MAD, first guess at the structure, which DFT may not use (24 atoms): 16 s on 4 vCPUs (Intel Xeon).", "r²SCAN single point, 2 runs (24 atoms): 25 s (24 k-points, spin-polarised) and 25 s (72 k-points) on 16 vCPUs (AMD EPYC).", "r²SCAN relaxation (24 atoms, 24 k-points, 5 steps): 17 s on 16 vCPUs (AMD EPYC).", "r²SCAN single point with band energies, 3 runs (24 atoms, 24 k-points): from 11 s (bands at 10 k-points) to 38 s (bands at 69 k-points) on 16 vCPUs (AMD EPYC), summing to 68 s.", "Together these used 37 vCPU-minutes."]}}